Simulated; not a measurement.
{"formula": "SrAu2P4", "space_group": "Fddd", "property": "surface energy and band edges", "of": {"face": "(0 1 1)", "termination": "P, with Au at 0.16 Å beneath it as cut"}, "method": {"name": "r²SCAN on a slab", "program": "dft"}, "notes": ["The slab is bare and stoichiometric. A learned potential (PET-OMat) chose its cut and starting positions, from which r²SCAN relaxed it.", "The values leave out spin–orbit coupling."], "caution": "Some of these results are doubtful; see the notes after them.", "structure": {"origin_choice": 2, "cell": {"a": 6.182, "b": 9.184, "c": 21.999}, "sites": [["Sr", "8a", 0.125, 0.125, 0.125], ["Au", "16g", 0.125, 0.125, 0.2949], ["P", "32h", 0.0551, 0.014, 0.5476]], "relaxed_in": "r²SCAN", "starting_structure": "a calculated one, made by putting other elements into a structure from the Materials Project or the Crystallography Open Database and relaxing it with the learned potential PET-OMat", "slab": {"atoms": 42, "thickness_A": 12.7, "surface_cell": {"a": 6.18, "b": 11.92, "gamma": 90.0}}}, "values": {"surface_energy_J_per_m2": null, "ionisation_energy_eV": null, "electron_affinity_eV": null}, "ground_state": {"method": "r²SCAN", "program": "dft", "energy_above_hull_meV_per_atom": 22, "magnetic_order": "none"}, "notes_on_the_results": {"notes": ["More than 3.5 Å below the face, neighbouring atoms move 0.5 Å against each other as the slab relaxes, so it may no longer be a piece of this crystal. So its figures are unreliable, and none is given as a value.", "The cut breaks 5.4 Au–P (2.35 Å) and 2.7 P–P (2.22 Å) bonds per nm², besides 5.4 Sr–Au (3.28 Å) contacts, for the two new faces together.", "The remaining notes are on the crystal's structure and ground state.", "In r²SCAN, a gap as narrow as this crystal's is often half the real one, or less."], "on_the_method": {"known_error": "None applies, since it gives no value."}}, "run_times": {"this_property": ["The learned potential PET-OMat, first guess at the structure, which DFT may not use (14 atoms): 9 s on 4 vCPUs (Intel Xeon).", "The learned potential PET-OMat, screening and relaxations of candidate slabs, 3 runs (at most 128 atoms): from 1.9 min (1 face) to 12 min (13 faces) on 16 vCPUs, summing to 16 min.", "r²SCAN relaxation in a fixed cell (28 atoms, 12 k-points, cell with vacuum, 5 steps): 4 s on one H100 GPU.", "r²SCAN relaxation in a fixed cell, 8 runs (cell with vacuum): from 45 s (56 atoms, 12 k-points, 5 steps) to 3.3 min (56 atoms, 8 k-points, 17 steps) on 16 vCPUs, summing to 15 min.", "r²SCAN single point, 4 runs: from 29 s (28 atoms, 6 k-points, cell with vacuum) to 54 s (28 atoms, 80 k-points) on 4 vCPUs, summing to 2.9 min.", "r²SCAN single point, 10 runs: from 11 s (56 atoms, 3 k-points, cell with vacuum) to 3.3 min (84 atoms, 36 k-points, cell with vacuum) on 16 vCPUs, summing to 11 min.", "r²SCAN single point with band energies, 2 runs (cell with vacuum): 94 s (56 atoms, 20 k-points, bands at 14 k-points) and 4.5 min (84 atoms, 10 k-points, bands at 17 k-points) on 16 vCPUs (Intel Xeon).", "r²SCAN single point with band energies, 2 runs (14 atoms, bands at 1 k-point): 13 s (75 k-points) and 15 s (72 k-points) on 4 vCPUs (Intel Xeon).", "HSE06 single point with band energies, 3 runs (14 atoms, 75 k-points): from 43 s (bands at 5 k-points) to 61 s (bands at 16 k-points) on 16 vCPUs (AMD EPYC), summing to 2.6 min.", "HSE06 single point, 3 runs (cell with vacuum): from 92 s (28 atoms, 6 k-points) to 8.6 min (56 atoms, 8 k-points) on 16 vCPUs (Intel Xeon), summing to 15 min.", "Together these used 18 vCPU-hours and 4 s of an H100.", "These runs were for 4 cuts of its faces together."]}}